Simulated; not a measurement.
{"formula": "Hg3USe2F6", "space_group": "C2/m", "property": "band gap", "method": {"name": "HSE06, without phonons or spin–orbit coupling", "program": "dft", "known_error": "We have no test on such magnets, and in our tests on four magnetic dioxides of actinides HSE06 missed the measured gap by 0.3 eV on average."}, "notes": ["Whether the gap is direct is judged in the zone of the magnetic cell, which is twice as large as the crystal's primitive cell and folds its bands.", "Spin–orbit coupling, which is left out, splits a partly filled f shell, and may change this gap markedly.", "The remaining notes are on the crystal's structure and ground state.", "A partly filled 5f shell has several states in r²SCAN, and a calculation can end in one that is up to 0.1 eV per atom above the lowest, with another gap and another ranking of the magnetic orders.", "The ground state's moments on uranium are the spins alone, without the orbital moments that spin–orbit coupling brings. The real moments on uranium, and their order, may be quite different, or they may vanish.", "r²SCAN puts the filled 5f levels of uranium too high and the empty ones too low, so the real gap may be much wider than r²SCAN's, as it was by 1.5 to 2 eV in our tests of three dioxides.", "r²SCAN+rVV10 can choose the wrong magnetic order, or give one to a crystal that really has none."], "caution": "The crystal's structure or ground state is in some doubt; see the notes after the results.", "structure": {"cell": {"a": 15.181, "b": 7.479, "c": 4.475, "beta": 106.13}, "sites": [["Hg", "2a", 0, 0, 0], ["Hg", "4f", 0.25, 0.25, 0.5], ["U", "2d", 0, 0.5, 0.5], ["Se", "4i", 0.194, 0, 0.1301], ["F", "4i", 0.4168, 0, 0.8056], ["F", "8j", 0.0865, 0.2919, 0.7053]], "relaxed_in": "r²SCAN+rVV10", "starting_structure": "a calculated one from the Alexandria database"}, "values": {"band_gap_eV": 0.71, "gap_type": "indirect", "least_direct_gap_eV": 0.95, "band_gap_with_spin_orbit_eV": null}, "ground_state": {"method": "r²SCAN+rVV10", "program": "dft", "energy_above_hull_meV_per_atom": 39, "band_gap_eV": 0.24, "band_gap_with_spin_orbit_eV": 0.2, "magnetic_order": "antiferromagnetic"}, "notes_on_the_results": {"notes": ["HSE06 with spin–orbit coupling isn't set up here for magnets. The change that the coupling makes in r²SCAN+rVV10 would leave a gap of 0.67 eV, but what it does to this partly filled shell there needn't hold in HSE06.", "The remaining notes are on the crystal's structure and ground state.", "The ground state's band edges weren't searched for again with spin–orbit coupling, so its gap with that may be too wide."]}, "run_times": {"this_property": ["HSE06 single point with band energies, with its SCF unconverged, 3 runs (24 atoms, 3×3×3 k-mesh, spin-polarised): from 4.3 min (bands at 7 k-points) to 5.3 min (bands at 1 k-point) on 32 vCPUs (Intel Xeon), summing to 15 min.", "HSE06 single point with band energies, 4 runs (24 atoms, 3×3×3 k-mesh, spin-polarised): from 15 min (bands at 1 k-point) to 34 min (bands at 10 k-points) on 32 vCPUs (Intel Xeon), summing to 81 min.", "PBEsol+U single point, 2 runs (24 atoms, 8 k-points, spin-polarised): 83 to 87 s each on 4 vCPUs (Intel Xeon).", "PBEsol+U search for the lowest filling of the orbitals (24 atoms, 8 k-points, spin-polarised, light settings): 4.0 min on 4 vCPUs (Intel Xeon).", "Together these used 52 vCPU-hours."]}}